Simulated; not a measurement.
{"formula": "LiTaO3", "space_group": "R3c", "property": "the elastic constants, and the bulk, shear and Young's moduli, in a hybrid", "method": {"name": "small strains in a hybrid, starting from the crystal as relaxed in PBE0", "program": "dft", "run_in": "PBE0", "as_run": ["The DFT code strained the relaxed crystal in PBE0. Its stresses are corrected for a coarse k-mesh by runs of r²SCAN."], "in_general": "The crystal is strained slightly along each independent direction, in the hybrid that relaxed it and its own magnetic order. Each cell's atoms are relaxed on a coarse k-mesh, and r²SCAN's change of stress on a fine one corrects for that, except in a magnetic or correlated insulator, or where a strain nearly closes r²SCAN's gap. The moduli are Hill's means at 0 K. The DFT code relaxes the crystal and each strained cell's atoms, and gives the stresses. Our own scripts combine them and fit the constants."}, "notes": ["The DFT code strained the relaxed crystal in PBE0. Its stresses are corrected for a coarse k-mesh by runs of r²SCAN."], "values": {"bulk_modulus_in_GPa": 134, "shear_modulus_in_GPa": 94, "Young's_modulus_in_GPa": 229}, "structure": {"cell": {"a": 5.137, "c": 13.787}, "sites": [["Li", "6a", 0, 0, 0], ["Ta", "6a", 0, 0, 0.2175], ["O", "18b", 0.0488, 0.3434, 0.2865]], "relaxed_in": "PBE0", "starting_structure": "a measured one from the Crystallography Open Database"}, "notes_on_the_results": {"notes": ["Elastic constants in GPa (atoms relaxed under strains of about 1%, x along a and y in the plane of a and b): C₁₁ = 244, C₁₂ = 52.9, C₁₃ = 83.7, C₃₃ = 287, C₄₄ = 96.3, C₁₄ = −8.3.", "A polycrystal, by Hill's mean: bulk modulus 134 GPa, shear modulus 94.1 GPa, Young's modulus 229 GPa, Poisson's ratio 0.22.", "Held at the hybrid's lattice and not its own, and with its atoms relaxed, r²SCAN gives a bulk modulus of 134 GPa and a shear modulus of 93.0 GPa."]}, "run_times": {"this_calculation": ["r²SCAN relaxation in a fixed cell for the elastic constants (10 atoms, 6×6×6 k-mesh, 4 steps): 24 s on 4 vCPUs (Intel Xeon).", "r²SCAN relaxation in a fixed cell for the elastic constants, 4 runs (10 atoms, 6×6×6 k-mesh): from 9 s (5 steps) to 34 s (6 steps) on 16 vCPUs, summing to 88 s.", "PBE0 relaxation in a fixed cell for the elastic constants, 4 runs (10 atoms, 3×3×3 k-mesh): from 7 s to 14 s (both of those: 5 steps) on 16 vCPUs, summing to 40 s.", "r²SCAN single point for the elastic constants, 8 runs (10 atoms): from 6 s (3×3×3 k-mesh) to 12 s (6×6×6 k-mesh) on 4 vCPUs, summing to 70 s.", "Together these used 40 vCPU-minutes."]}}